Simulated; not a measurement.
{"formula": "La2Si2O7", "space_group": "P-1", "property": "point defect", "of": {"defect": "Cr on La's site", "site": ["La", "2i", 0.0809, 0.3337, 0.1558]}, "method": {"name": "r²SCAN supercell at one k-point, searched from several starting structures in PBEsol, corrected for its size, and set against HSE06's band edges", "program": "VASP 6.6.1, with our DFT code for the band edges and the permittivity, and pydefect 0.10.1 for the correction", "known_error": "Twenty-nine levels of Ti to Cu, nearly all in tetrahedral semiconductors, were 0.2 eV from measured ones on average, but both in gaps of over 3.5 eV were 0.8 too high; formation energies were 0.5 eV off for Schottky and Frenkel pairs, nearly all in halides, and a like calculation of neutral oxygen vacancies was 0.8 eV off."}, "notes": ["Only the nearest neighbours are listed, so longer bonds may be left out. An element's sites are numbered in the order in which the structure lists them.", "The remaining notes are on the crystal's structure and ground state.", "The gap in r²SCAN is typically 20 to 30% too narrow, by our tests."], "caution": "Some of these results are doubtful; see the notes after them.", "values": {"stable_charges": null, "transition_levels": null, "formation_energy_with_fermi_level_at_valence_band_top_eV": null, "formation_energy_with_fermi_level_in_mid_gap_eV": null}, "structure": {"cell": {"a": 6.82, "b": 6.875, "c": 12.517, "alpha": 82.84, "beta": 88.3, "gamma": 88.88}, "sites": [["La", "2i", 0.0809, 0.3337, 0.1558], ["La", "2i", 0.2377, 0.7152, 0.3517], ["La", "2i", 0.3226, 0.2631, 0.8615], ["La", "2i", 0.3692, 0.8671, 0.6394], ["Si", "2i", 0.1625, 0.8141, 0.0885], ["Si", "2i", 0.1634, 0.1942, 0.4118], ["Si", "2i", 0.2268, 0.3956, 0.6068], ["Si", "2i", 0.4302, 0.7844, 0.8962], ["O", "2i", 0.0037, 0.3266, 0.9517], ["O", "2i", 0.0182, 0.8663, 0.6546], ["O", "2i", 0.0608, 0.9817, 0.1499], ["O", "2i", 0.0766, 0.4155, 0.7086], ["O", "2i", 0.0926, 0.2832, 0.5242], ["O", "2i", 0.2937, 0.6384, 0.8385], ["O", "2i", 0.2974, 0.3521, 0.3363], ["O", "2i", 0.2995, 0.9035, 0.9827], ["O", "2i", 0.3035, 0.5971, 0.5423], ["O", "2i", 0.3085, 0.67, 0.1655], ["O", "2i", 0.3072, 0.0053, 0.447], ["O", "2i", 0.3804, 0.3151, 0.045], ["O", "2i", 0.4026, 0.2505, 0.6531], ["O", "2i", 0.4886, 0.9621, 0.8039]], "relaxed_in": "r²SCAN", "starting_structure": "a measured one from the Crystallography Open Database"}, "ground_state": {"method": "r²SCAN", "program": "our DFT code", "energy_above_hull_meV_per_atom": 0, "magnetic_order": "none"}, "notes_on_the_results": {"notes": ["Charges from +4 to −3 were calculated, in a supercell of 88 atoms whose images lie 9.6 Å apart. There, at one mean-value k-point, away from Γ, VASP relaxed 261 defect structures with PBEsol, and then, with r²SCAN, the best at each charge that the defect held. A relaxation stops, often at its first step in the second functional, once it is predicted to gain under 4 meV more in the first or 8 meV in the second, and that gain is counted. One that runs out of steps may have up to 50 meV left. The size correction (after Kumagai and Oba) uses a static permittivity of 12.8 to 15.3 by axis. Each of three sites of La had its own search through the charges. The numbers here are for the site La1, on which the defect costs least in PBEsol at a charge of +3. Of the four sites that La has, only three were calculated.", "The band edges are HSE06's, by our DFT code, 6.8 eV apart. Aligned by the mean electrostatic potential, HSE06's valence-band top lies 0.76 eV below r²SCAN's, and its conduction-band bottom 0.64 eV above r²SCAN's, whose gap is 5.44 eV with the supercell's settings. Unless it is said below, a deep level stays put while those edges move, so its depth changes by that edge's shift.", "The defect's levels aren't settled, since at a charge of +4, +1, 0, −2 and −3 a run didn't finish or didn't settle.", "The study goes on without counting those runs of the defect, so none of the numbers below is settled. That leaves no calculated state at a charge of +4, though one there may be stable. It may lie far lower, so any formation energy below may be far too high, and any charge beyond those that were calculated is a guess. As the Fermi level rises through the gap, the defect's charge goes from +2 to +1, then 0, then −1, then −2, then −3. (+2/+1) lies 0.57 eV above the valence-band top and 6.26 eV below the conduction-band bottom. (+1/0) lies 1.39 eV above the valence-band top and 5.45 eV below the conduction-band bottom. (0/−1) lies 4.00 eV above the valence-band top and 2.84 eV below the conduction-band bottom. (−1/−2) lies 6.07 eV above the valence-band top and 0.77 eV below the conduction-band bottom. (−2/−3) lies 6.25 eV above the valence-band top and 0.59 eV below the conduction-band bottom.", "At a charge of +2, with one unpaired electron and 78% of the atoms' spin on one Cr, it has 5 O at 1.76 to 1.94 Å, where La had 9 O at 2.44 to 2.83 Å (of which 4 O are now 3.48 to 3.85 Å away), and lies 1.0 Å off the site, and 4 O atoms have moved 0.6 to 0.7 Å off their sites. At a charge of +1, with two unpaired electrons and 91% of the atoms' spin on one Cr, it has 5 O at 1.85 to 1.95 Å, where La had 9 O at 2.44 to 2.83 Å (of which 4 O are now 3.41 to 3.79 Å away), and lies 0.9 Å off the site. At a charge of 0, with three unpaired electrons and 98% of the atoms' spin on one Cr, it has 5 O at 1.90 to 2.05 Å, where La had 9 O at 2.44 to 2.83 Å (of which 4 O are now 3.37 to 3.76 Å away), and lies 0.9 Å off the site. At a charge of −1, with four unpaired electrons and 97% of the atoms' spin on one Cr, it has 5 O at 2.10 to 2.23 Å, where La had 9 O at 2.44 to 2.83 Å (of which 4 O are now 3.27 to 3.60 Å away), and lies 0.7 Å off the site. At a charge of −2, with five unpaired electrons and 97% of the atoms' spin on one Cr, it has 5 O at 2.17 to 2.84 Å, where La had 9 O at 2.44 to 2.83 Å (of which 4 O are now 2.98 to 3.17 Å away), and lies 0.5 Å off the site.", "Formation energy, not settled: 2.25 eV with the Fermi level in mid-gap (0.29 eV at the valence-band top and −1.94 eV at the conduction-band bottom), under the conditions of growth that favour the defect most, with chemical potentials, counted from the elements at 0 K, of 0.00 eV for Cr and −4.04 eV for La, in equilibrium with solid SiO₂ from the Materials Project and solid Cr₂O₃ from the Materials Project. Where the energy is below zero, the defect would form until it had moved the Fermi level.", "At a charge of −1 the defect can capture a hole from the valence-band top, which frees 4.00 eV. Its luminescence isn't settled, since its levels aren't, so these numbers are only for information. The atoms then move, by 3.3 amu^½ Å in mass-weighted distance, and give 1.47 eV to phonons, so the emission peaks at 2.53 eV. Of that relaxation, 0.39 eV is the correction for the cell's size, mostly for the ions' polarisation beyond it. The motion and its forces are only those within the cell. By the forces that set off that motion, the phonons' mean energy is 61 meV, and so the Huang–Rhys factor is 24. That makes the band 0.70 eV wide at half its height in the cold, and 0.77 eV at 300 K. The two states' parabolas cross 1.1 eV up, which is the classical barrier to capture without light. Any error in HSE06's gap passes into these energies.", "At a charge of +3, +1, 0, −1, −2 and −3 at least one starting structure didn't settle, or rearranged the whole cell, and is left out. Where Cr has a partly filled d or f shell, its levels are less sure, since r²SCAN misplaces such a shell. Much of the conduction-band bottom lies on La, whose 4f levels r²SCAN misplaces, so the defect's levels are less sure than usual.", "The levels on the other sites are only for information, and are from r²SCAN's energies, counted from HSE06's valence-band top. On La3 it costs 0.44 eV more in mid-gap, and has (+2/+1) at 0.71 eV; (+1/0) at 1.46 eV; (0/−1) at 3.49 eV; (−1/−2) at 5.41 eV, though that isn't settled. On La2 it costs 0.41 eV less in mid-gap, and has (+2/+1) at 0.71 eV; (+1/0) at 1.34 eV; (0/−1) at 3.83 eV; (−1/−2) at 5.78 eV, though that isn't settled. On La3 the levels aren't settled, since at a charge of +1, 0, −1, −2 and −3 a run didn't finish or didn't settle. On La2 the levels aren't settled, since at a charge of +3, +1, −1 and −3 a run didn't finish or didn't settle. So a lower state on another site may have been missed."]}, "run_times": {"this_property": ["Our DFT code, r²SCAN single point (44 atoms, 16 k-points): 25 s on 4 vCPUs (Intel Xeon 6975P-C).", "Our DFT code, HSE06 single point with band energies (44 atoms, 12 k-points, bands at 8 k-points): 15 min on 16 vCPUs (AMD EPYC).", "Our DFT code, r²SCAN single point with band energies (44 atoms, 36 k-points, bands at 4 k-points): 16 s on 16 vCPUs (AMD EPYC).", "Our DFT code, r²SCAN DFPT Γ-point phonons, permittivity and Born charges with their ground state (44 atoms, 16 k-points, further k-points of its own for the field's response): 1.8 min on 16 vCPUs (AMD EPYC).", "pydefect, finite-size charge corrections, 121 runs: 2 to 4 s each on 4 vCPUs, summing to 5.0 min.", "Its runs, timed or not, include those on the perfect crystal, and any on an element, but not those behind its hull of competing phases."]}}